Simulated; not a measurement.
{"formula": "TaAu2Zn", "space_group": "P4/mmm", "property": "plasma frequency and Fermi velocity", "method": {"name": "r²SCAN", "program": "The DFT code and BoltzTraP2 26.3.1", "known_error": "In our tests on 28 metals, its plasma frequencies missed the measured ones by 13% in the median and were mostly too high, most of all in the magnets Fe and FeSn, at 1.7 and 2.6 times the measured."}, "notes": ["BoltzTraP2 interpolated the bands from 276 irreducible k-points. The sums over the Fermi surface are at 300 K, without spin–orbit coupling. The plasma frequency is Drude's, unscreened. All electrons are taken to have one mean free path λ, which isn't calculated. Correlations that make electrons heavier are left out."], "structure": {"cell": {"a": 2.955, "c": 7.548}, "sites": [["Ta", "1a", 0, 0, 0], ["Au", "2h", 0.5, 0.5, 0.2622], ["Zn", "1b", 0, 0, 0.5]], "relaxed_in": "r²SCAN", "starting_structure": "a calculated one from the Alexandria database"}, "values": {"plasma_frequency_eV": 7.27, "rms_fermi_velocity_1e5_m_per_s": 7.38, "resistivity_times_mean_free_path_1e-16_ohm_m2": 7.53, "lowest_plasma_frequency_eV": 6.02, "highest_plasma_frequency_eV": 7.83, "resistivity_times_mean_free_path_along_best_axis_1e-16_ohm_m2": 6.51, "resistivity_times_mean_free_path_along_worst_axis_1e-16_ohm_m2": 11.0}, "ground_state": {"method": "r²SCAN", "program": "dft", "energy_above_hull_meV_per_atom": 58, "magnetic_order": "none"}, "notes_on_the_results": {"notes": ["The plasma frequency is 7.83 eV in the ab plane and 6.02 along c, with a root mean square of 7.27. On their own k-mesh, these sums have 0.61 states per eV and atom at the Fermi level.", "The resistivity times λ is 6.51 × 10⁻¹⁶ Ω m² in the ab plane and 11.0 along c, with a harmonic mean of 7.53."]}, "run_times": {"this_property": ["r²SCAN single point with band energies, 3 runs (4 atoms, 726 k-points): from 10 s (bands at 115 k-points) to 13 s (bands at 276 k-points) on 4 vCPUs (AMD EPYC), summing to 34 s.", "BoltzTraP2, band interpolation and Boltzmann transport, 2 runs (4 atoms, 5 bands): 10 s (115 irreducible k-points) and 12 s (276 irreducible k-points) on 4 vCPUs (Intel Xeon).", "Together these used 3.7 vCPU-minutes."]}}